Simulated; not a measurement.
{"formula": "Na2Ti3O7", "space_group": "P2_1/m", "property": "the electronic and static permittivities, Born charges and optical vibrations at Γ", "method": {"name": "the dielectric response, starting from the crystal as relaxed in PBEsol", "program": "our DFT code", "run_in": "PBEsol", "as_run": ["Our DFT code calculated the response to a field and the vibrations at Γ by perturbation theory in PBEsol, for the relaxed crystal."], "by_quantity": ["birefringence: PBEsol, of the electrons alone, at long wavelengths; in size", "refractive index: PBEsol, of the electrons alone, at long wavelengths"], "in_general": "Perturbation theory gives the electronic permittivity and, except in most magnets, the Born charges. Where it can't take the ground state's functional, another stands in. Harmonic vibrations give the ions' part. Against measurements, r²SCAN's electronic permittivity was typically 5% off (HSE06's 2%), at worst 31% high or 66% low, and the top frequency 3%. Across 120 crystals, r²SCAN's static permittivity was typically 4% off below 20, and 21% above. Our DFT code gives the electrons' response and force constants. A repeat uses VASP. Our own scripts take slopes where runs give only forces or Berry phases, impose symmetry and sum rules, find the modes, and apply Gonze and Lee's formulas."}, "notes": ["Our DFT code calculated the response to a field and the vibrations at Γ by perturbation theory in PBEsol, for the relaxed crystal."], "structure": {"cell": {"a": 8.55, "b": 3.783, "c": 9.105, "beta": 101.73}, "sites": [["Na", "2e", -0.0019, 0.25, 0.1591], ["Na", "2e", 0.1812, 0.25, 0.5849], ["Ti", "2e", 0.5305, 0.25, 0.2798], ["Ti", "2e", 0.6461, 0.25, 0.9849], ["Ti", "2e", 0.7486, 0.25, 0.6771], ["O", "2e", 0.3035, 0.25, 0.3165], ["O", "2e", 0.4148, 0.25, 0.0432], ["O", "2e", 0.5151, 0.25, 0.7541], ["O", "2e", 0.648, 0.25, 0.4634], ["O", "2e", 0.718, 0.25, 0.188], ["O", "2e", 0.8246, 0.25, 0.9086], ["O", "2e", 0.9435, 0.25, 0.6527]], "relaxed_in": "PBEsol", "starting_structure": "a measured one from the Crystallography Open Database"}, "values": {"electronic_permittivity": 4.53, "static_permittivity": 26.3, "refractive_index": 2.128, "birefringence": 0.303, "lowest_optical_vibration_at_Γ_in_cm⁻¹": 71, "highest_vibration_at_Γ_without_the_longitudinal_shift_in_cm⁻¹": 891, "highest_vibration_at_Γ_with_the_longitudinal_shift_in_cm⁻¹": 935}, "notes_on_the_results": {"notes": ["Electronic permittivity ε∞, with the ions held: 4.83 along b, and from 3.75 to 5.01 in the plane of a and c, with a mean of 4.53. Well below the gap and above the vibrations, the mean gives a refractive index of 2.128, and the birefringence is 0.303.", "Born charges in e, as means over directions, with their range over an element's sites: Na +1.21 to +1.22, Ti +4.55 to +4.99, O −2.69 to −1.96.", "Static permittivity, with the ions free and the cell held: 25.0 along b, and from 9.60 to 44.5 in the plane of a and c, with a mean of 26.3. Of the 21.8 that the ions add to the mean, 5.00 comes from the vibration at 71 cm⁻¹ (kinetic energy 87% Na), 2.48 from that at 224 cm⁻¹ (35% O, 34% Ti and 31% Na) and 2.37 from that at 428 cm⁻¹ (88% O and 12% Ti). The polar vibrations' mean frequency, weighted by what each adds and taken over inverse squares, is 128 cm⁻¹.", "Optical vibrations at Γ, without the longitudinal shift, run from 71 to 891 cm⁻¹, and number 69. The lowest one's kinetic energy is 87% Na, and the highest one's 82% O and 17% Ti. With the field that a long polar wave brings, the highest frequency in any direction is 935 cm⁻¹."]}, "run_times": {"this_calculation": ["Our DFT code, PBEsol DFPT Γ-point phonons, permittivity and Born charges with their ground state (24 atoms, 36 k-points, 128-point k-mesh for the field's response in a reduced basis): 4.4 min on 16 vCPUs (AMD EPYC)."]}}